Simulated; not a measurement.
{"formula": "Rh2Te2IBr", "space_group": "Cm", "property": "phonon spectrum", "method": {"name": "harmonic phonons by finite displacements in r²SCAN+rVV10", "program": "The DFT code for the forces and phonopy 4.13 for the interpolation, with our own scripts for the force constants and sums", "known_error": "In our tests of r²SCAN on insulators without moments, the highest optical frequency at Γ, without any longitudinal shift, was typically 1.3% from the measured one (91 crystals) and the entropy at 298 K 1.2% (62), with nine in ten within about 6 and 4%, but one soft polar mode was 30% too low."}, "notes": ["The force constants are from frozen waves at 6 distinct wavevectors, on a superlattice that is at least 7 Å across.", "The LO–TO splitting is from Born charges and ε∞ found by perturbation theory with r²SCAN.", "The optical frequencies at Γ are without the shift of the longitudinal modes.", "The sums over the modes are given whether or not the crystal survives to each temperature, and leave out anharmonicity and thermal expansion.", "An instability between the calculated wavevectors could be missed, as could a weak one to a uniform strain.", "The Debye temperature is that of a Debye spectrum with the same mean frequency, and can lie far from the usual one, which rests on the sound waves.", "The dispersion's lines are in the reciprocal axes of the conventional cell, and run from Γ up to the wave that doubles the primitive cell. A point with * is interpolated, which is least sure for the lowest branches, and can make a real mode imaginary. At ζ = 0 the longitudinal modes have their shift for that direction. On a superlattice under 10 Å across, a low mode with * can be off by half or more, as one was in our test of HfVGe.", "Wavevectors q are in the reciprocal axes of the conventional cell.", "The values leave out spin–orbit coupling.", "The remaining notes are on the crystal's structure and ground state.", "With spin–orbit coupling a gap in r²SCAN+rVV10 is usually too narrow, so it needn't be nearer the real one than the gap without."], "caution": "Some of these results are doubtful; see the notes after them.", "structure": {"cell": {"a": 14.212, "b": 3.803, "c": 6.88, "beta": 121.04}, "sites": [["Rh", "2a", 0, 0, 0], ["Rh", "2a", 0.5003, 0, 0.4924], ["Te", "2a", 0.1064, 0, 0.4357], ["Te", "2a", 0.3904, 0, 0.051], ["I", "2a", 0.6288, 0, 0.9579], ["Br", "2a", 0.8819, 0, 0.5456]], "relaxed_in": "r²SCAN+rVV10", "starting_structure": "a calculated one from the Open Quantum Materials Database"}, "values": {"has_imaginary_modes": false, "highest_frequency_cm-1": 237, "optical_frequencies_at_gamma_cm-1": [73, 84, 104, 104, 116, 117, 133, 134, 151, 204, 206, 206, 209, 226, 234], "highest_longitudinal_frequency_at_gamma_cm-1": 235, "frequencies_at_zone_boundary_cm-1": {"q = (1, 0, 0)": [19, 22, 33, 82, 89, 102, 109, 114, 114, 128, 134, 147, 204, 207, 207, 211, 227, 236], "q = (0, 0, 1/2)": [30, 38, 43, 55, 73, 94, 110, 120, 122, 128, 139, 154, 203, 205, 205, 209, 224, 235], "q = (1, 0, 1/2)": [39, 47, 48, 62, 76, 91, 110, 120, 120, 130, 143, 154, 201, 204, 206, 211, 225, 237], "q = (1/2, 1/2, 0)": [65, 72, 88, 100, 103, 107, 120, 124, 128, 132, 148, 152, 191, 193, 201, 202, 219, 223], "q = (1/2, 1/2, 1/2)": [75, 75, 85, 88, 107, 111, 114, 120, 128, 131, 145, 150, 196, 198, 202, 204, 219, 222]}, "dispersion_cm-1": {"(ζ, 0, 0)": {"ζ = 0": [0, 0, 0, 73, 84, 104, 106, 116, 117, 133, 135, 151, 204, 206, 206, 209, 226, 234], "ζ = 1/4*": [7, 8, 13, 74, 85, 103, 106, 115, 117, 132, 135, 151, 204, 206, 206, 209, 226, 235], "ζ = 1/2*": [14, 16, 23, 77, 87, 103, 107, 115, 116, 130, 135, 149, 204, 206, 207, 210, 227, 235], "ζ = 3/4*": [18, 21, 30, 80, 88, 103, 108, 114, 115, 129, 135, 148, 204, 207, 207, 211, 227, 236], "ζ = 1": [19, 22, 33, 82, 89, 102, 109, 114, 114, 128, 134, 147, 204, 207, 207, 211, 227, 236]}, "(0, ζ, 0)": {"ζ = 0": [0, 0, 0, 73, 84, 104, 114, 117, 118, 133, 134, 151, 204, 206, 206, 209, 226, 234], "ζ = 1/4*": [30, 58, 79, 89, 102, 109, 116, 119, 124, 126, 131, 147, 197, 200, 205, 209, 222, 228], "ζ = 1/2*": [64, 73, 89, 100, 102, 106, 120, 124, 127, 133, 149, 152, 191, 193, 201, 202, 219, 223], "ζ = 3/4*": [39, 57, 78, 83, 105, 109, 118, 120, 123, 127, 137, 144, 197, 201, 206, 209, 223, 229], "ζ = 1": [19, 22, 33, 82, 89, 102, 109, 114, 114, 128, 134, 147, 204, 207, 207, 211, 227, 236]}, "(0, 0, ζ)": {"ζ = 0": [0, 0, 0, 73, 84, 104, 107, 116, 117, 134, 141, 151, 204, 206, 206, 209, 226, 235], "ζ = 1/8*": [8, 12, 24, 68, 80, 105, 107, 116, 118, 132, 142, 151, 203, 206, 206, 209, 226, 235], "ζ = 1/4*": [16, 24, 46, 58, 72, 103, 108, 118, 119, 131, 141, 153, 202, 205, 206, 209, 225, 235], "ζ = 3/8*": [24, 35, 45, 62, 65, 98, 110, 120, 121, 130, 139, 154, 202, 205, 205, 209, 224, 235], "ζ = 1/2": [30, 38, 43, 55, 73, 94, 110, 120, 122, 128, 139, 154, 203, 205, 205, 209, 224, 235]}}, "density_of_states": {"bin_width_cm-1": 20, "percent_of_modes": [0, 3, 5, 9, 8, 18, 15, 8, 0, 7, 18, 9]}, "mean_frequency_cm-1": 138, "mean_frequency_by_element_cm-1": {"Rh": 170, "Te": 136, "I": 103, "Br": 115}, "debye_temperature_of_the_mean_frequency_K": 265, "widest_gap_cm-1": 36, "branch_groups": [{"branches": 12, "range_cm-1": [0, 155], "kinetic_energy_percent": {"Te": 35, "Br": 24, "I": 24, "Rh": 16}}, {"branches": 4, "range_cm-1": [191, 211], "kinetic_energy_percent": {"Rh": 67, "Te": 30}}, {"branches": 2, "range_cm-1": [219, 237], "kinetic_energy_percent": {"Rh": 69, "Te": 30}}], "zero_point_energy_meV_per_atom": 25.7, "vibrational_free_energy_meV_per_atom": {"50 K": 25, "100 K": 20, "200 K": -3, "298 K": -38, "600 K": -187, "1000 K": -445}, "vibrational_entropy_J_per_K_mol_atoms": {"50 K": 5.2, "100 K": 14.7, "200 K": 29.0, "298 K": 38.3, "600 K": 55.4, "1000 K": 68.0}, "isochoric_heat_capacity_J_per_K_mol_atoms": {"50 K": 9.3, "100 K": 17.8, "200 K": 22.7, "298 K": 23.9, "600 K": 24.7, "1000 K": 24.8}, "isochoric_specific_heat_at_298_K_J_per_g_K": 0.215, "mean_on_site_force_constant_N_per_m": {"Rh": 200, "Te": 163, "I": 87, "Br": 67}, "rms_displacement_along_one_axis_at_298_K_Å": {"Rh": 0.093, "Te": 0.095, "I": 0.102, "Br": 0.109}, "rms_displacement_along_one_axis_at_0_K_Å": {"Rh": 0.036, "Te": 0.036, "I": 0.039, "Br": 0.046}, "rms_displacement_by_axis_at_298_K_Å": {"Rh": {"a": 0.1, "b": 0.082, "c": 0.081}, "Te": {"a": 0.098, "b": 0.088, "c": 0.092}, "I": {"a": 0.105, "b": 0.092, "c": 0.101}, "Br": {"a": 0.113, "b": 0.105, "c": 0.105}}}, "ground_state": {"method": "r²SCAN+rVV10", "program": "dft", "energy_above_hull_meV_per_atom": 9, "magnetic_order": "none"}, "notes_on_the_results": {"notes": ["The zone's boundary is listed only where a wave doubles the cell. The softest mode there has 39% of its kinetic energy on Te, 33% on Rh, 16% on I and 12% on Br, and moves the atoms mostly along b.", "The displacements are rough, since they rest on long waves that slide layers, chains or molecules past one another.", "The remaining notes are on the crystal's structure and ground state.", "In our tests on compounds of Rh, Ir, Pd, Pt or Au with oxygen or a halogen, so narrow a gap in r²SCAN+rVV10 was typically 45 to 65% narrower than HSE06's, which may itself be too wide."]}, "run_times": {"this_property": ["r²SCAN+rVV10 single point (6 atoms, 384 k-points): 44 s on 4 vCPUs (Intel Xeon).", "r²SCAN+rVV10 single point, 96 runs: from 8 s (6 atoms, 384 k-points) to 34 s (12 atoms, 192 k-points) on 16 vCPUs, summing to 30 min.", "r²SCAN DFPT permittivity and Born charges with their ground state (6 atoms, 240 k-points, further k-points of its own for the field's response): 34 s on 16 vCPUs (AMD EPYC).", "phonopy, phonon spectrum and thermal properties from given force constants (6 atoms): 3 s on 4 vCPUs (AMD EPYC).", "phonopy, phonon density of states from given force constants (6 atoms): 2 s on 4 vCPUs (AMD EPYC).", "phonopy, phonon dispersion from given force constants (6 atoms): 2 s on 4 vCPUs (AMD EPYC).", "Together these used 8.2 vCPU-hours."]}}